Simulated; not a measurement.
{"formula": "Y2TiPd3Ga4", "space_group": "P-4m2", "property": "optical response and colour of a metal", "method": {"name": "r²SCAN", "program": "dft", "known_error": "In our tests on 21 metals, its reflectance near 633 nm missed the measured one by 4 percentage points in the median, but by 19 to 28 in copper, TiN and AuAl₂, and in an earlier test by 38 in VN."}, "notes": ["The spectrum is that of independent particles, without local fields or spin–orbit coupling. The free electrons' damping isn't calculated, but taken as 0.1 eV. The transitions between bands are smeared by 0.1 eV, and their lifetimes, which would smooth peaks and dips, are left out.", "A reflectance is a flat surface's at normal incidence, and the colour is that of its mirror reflection in daylight. They and ε are means over polarisations. The film is free-standing and has that mean ε, and the sunlight is AM1.5G. The sphere is far smaller than the wavelength, and a value for a range is a mean over photon energy.", "The lowest plasmon is taken as the first energy at which ε₁ rises through zero with an ε₂ under 2, or under 5 if that zero is sharp. The strongest peak of energy loss can lie far higher. Over 8 eV ε₁ often grazes zero, so the plasmon can be many eV wide, and another zero could have counted. Its energy hasn't been tested against measurement."], "values": {"unscreened_plasma_energy_of_free_electrons_eV": 4.01, "least_unscreened_plasma_energy_over_polarisations_eV": 2.83, "polarisation_of_plasmon_and_onset": "across c", "lowest_plasmon_eV": 13.84, "interband_onset_eV": null, "reflectance_percent": {"450 nm": 48, "550 nm": 60, "633 nm": 68, "650 nm": 67}, "permittivity_at_633_nm": {"ε1": -12, "ε2": 17}, "interband_ε2": {"0.5 eV": 56, "0.75 eV": 43, "1 eV": 40, "1.25 eV": 44, "1.5 eV": 25, "2 eV": 15, "3 eV": 7.9, "5 eV": 6.7}, "plasmonic_quality_−ε1/ε2_at_633_nm": 0.72, "colour_CIELAB": {"L*": 82, "a*": 2, "b*": 12, "C*": 12}, "sunlight_absorbed_by_an_opaque_piece_percent": 36, "daylight_through_a_10_nm_film_percent": 33, "width_of_hyperbolic_range_eV": 0.0, "absorption_of_a_small_sphere_in_water_um2_per_um3": {"400 to 700 nm": 24, "700 to 1350 nm": 4.5}, "mean_interband_ε2_from_800_to_2500_nm": 41}, "structure": {"cell": {"a": 4.071, "c": 11.209}, "sites": [["Y", "2g", 0, 0.5, 0.2494], ["Ti", "1a", 0, 0, 0], ["Pd", "1b", 0.5, 0.5, 0], ["Pd", "2g", 0, 0.5, 0.6336], ["Ga", "1c", 0.5, 0.5, 0.5], ["Ga", "1d", 0, 0, 0.5], ["Ga", "2g", 0, 0.5, 0.8541]], "relaxed_in": "r²SCAN", "starting_structure": "a calculated one from the Alexandria database"}, "ground_state": {"method": "r²SCAN", "program": "dft", "energy_above_hull_meV_per_atom": 87, "magnetic_order": "none"}, "notes_on_the_results": {"notes": ["The free electrons' plasma energy is 4.01 eV (4.5 across c and 2.8 along c). The plasmon is given for light polarised across c, where the crystal conducts best. That polarisation's ε₁ first rises through zero at 3.46 eV, but with an ε₂ of 6.7 that is too damped to count as a plasmon. The lowest zero that is sharp, or has little loss, is the plasmon at 13.84 eV.", "Up to 8 eV, the mean ε₂ of the transitions between bands has a local peak of 9.4 at 3.8 eV. For light polarised across c, the ε₂ of the transitions between bands is already over 1 at 0.3 eV, the lowest energy that is looked at, so no onset is given. A clear window, in which it stays under 1 just above the plasmon, is looked for only where the plasmon lies under 5 eV.", "At 633 nm, depending on the polarisation, it reflects 66% across c and 72% along c, a contrast of 6 points.", "The absorption of a small sphere of it in water has no strong, clear peak between 0.5 and 5 eV, but rises to 71 μm² per μm³ by 5 eV. The sphere's plasmon needs ε₁ near −3.5 and a small ε₂.", "From 0.60 eV to 1.16 eV, ε₁ is negative for one polarisation and positive for another, and that is the widest of several such stretches. But to count as hyperbolic it has to be larger in size than ε₂ in both, and no such range is 0.05 eV wide. Within that stretch it comes nearest at 0.96 eV, where ε is −15 + 36i across c and 20 + 50i along c."]}, "run_times": {"this_property": ["r²SCAN single point with independent-particle optics (10 atoms, 324 k-points, 162-point k-mesh for the optics, 158 bands, k·p interpolation between the k-points): 3.9 min on 4 vCPUs (Intel Xeon)."]}}